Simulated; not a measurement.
{"formula": "SrCuPdF6", "space_group": "C2", "property": "relaxed structure and formation energy", "method": {"name": "r²SCAN+U (U = 3 eV on Cu)", "program": "dft", "known_error": "On oxides, oxysalts and halides of mono- and divalent Cu in our tests, each left out of the fit of its elements' energies, it missed measured formation enthalpies by 0.02 eV per atom on average. Its competing phases and elements may have used any of our builds. Put on one zero, their energies agreed within 0.13 meV per atom in nine of ten, but about one magnetic run in fifty ended in another state."}, "notes": ["A learned potential took the relaxation's first steps, and DFT finished it. No distortion of lower symmetry was looked for, except any that an order of spins or orbitals brings, so the crystal may be unstable against one.", "The hull is built from a list of measured and predicted phases of these elements, in the same method. Most of those were relaxed by a learned potential and then loosely by DFT, which in a few left the potential's cell as it was.", "The energies of the metals with a U, and of O₂, F₂ and Cl₂, each have a shift that is fitted to measured formation enthalpies.", "A label such as F1 counts that element's sites, in the structure's order.", "Our list of phases has no other structure of this formula, so none was compared.", "r²SCAN+U can choose the wrong magnetic order, or give one to a crystal that really has none.", "Where Cu is beyond divalent, the gap and the moments can be false: r²SCAN with a U gave both to LaCuO₃, whose films are paramagnetic metals (Wang et al., arXiv:2504.07369, 2025).", "With a U, an order of the d orbitals can distort a crystal far more than it really does."], "caution": "Some of these results are doubtful; see the notes after them.", "structure": {"cell": {"a": 5.374, "b": 9.636, "c": 5.212, "beta": 91.18}, "sites": [["Sr", "2a", 0, 0, 0], ["Cu", "2b", 0, 0.665, 0.5], ["Pd", "2b", 0, 0.333, 0.5], ["F", "4c", 0.1463, 0.5036, 0.2808], ["F", "4c", 0.1629, 0.8161, 0.27], ["F", "4c", 0.2024, 0.1686, 0.2944]], "relaxed_in": "r²SCAN+U (U = 3 eV on Cu)", "before_relaxation": {"source": "a calculated one from the Alexandria database", "space_group": "P312", "cell": {"a": 5.559, "c": 5.223}, "sites": [["Sr", "1a", 0, 0, 0], ["Cu", "1d", "1/3", "2/3", 0.5], ["Pd", "1f", "2/3", "1/3", 0.5], ["F", "6l", 0.0207, 0.3649, 0.2811]]}}, "values": {"formation_energy_eV_per_atom": -2.473, "energy_above_hull_meV_per_atom": 57, "band_gap_eV": 2.09, "gap_is_direct": false, "least_direct_gap_eV": 2.47, "density_g_per_cm3": 4.57, "volume_Å3_per_atom": 14.99, "magnetic_order": "ferromagnetic", "kind_of_order_is_decided_in_this_method": false, "net_moment_μB_per_formula_unit": 3.0, "dimensions_of_bonding": 3, "is_polar": true, "nearest_neighbours_Å": {"Cu–F": 1.91, "Pd–F": 2.16, "Sr–F": 2.42}, "neighbours": {"Sr": "6 F (4 at 2.42 and 2 at 2.47 Å) [SrF₆ octahedron, angles 86 to 98°]", "Cu": "6 F (2 at 1.91 and 4 at 2.09 Å) [CuF₆ octahedron, angles 84 to 92°]", "Pd": "6 F (4 at 2.16 and 2 at 2.21 Å) [PdF₆ octahedron, angles 78 to 96°]", "F1": "1 Cu at 2.09 Å, 1 Pd at 2.16 Å (Cu–F–Pd 98°) and 1 Sr at 2.42 Å", "F2": "1 Cu at 2.09 Å, 1 Pd at 2.16 Å and 1 Sr at 2.42 Å", "F3": "1 Cu at 1.91 Å, 1 Pd at 2.21 Å and 1 Sr at 2.47 Å"}, "shortest_distances_of_other_pairs_Å": {"Cu–Pd": 3.14}, "lowest_mixture_of_other_formulas": [{"formula": "SrCuF4", "space_group": "I4/mcm", "share_of_atoms": 0.667, "formation_energy_eV_per_atom": -3.081, "structure_is_from": "the Materials Project"}, {"formula": "PdF2", "space_group": "Pa-3", "share_of_atoms": 0.333, "formation_energy_eV_per_atom": -1.426, "structure_is_from": "the Materials Project"}], "energy_above_that_mixture_meV_per_atom": 57}, "notes_on_the_results": {"notes": ["Another state ties with parallel spins, which are shown by convention.", "The crystal's relaxation began in space group P312 with 9 atoms in the primitive cell, and didn't keep that symmetry.", "Through its 6 F, Sr shares corners with 6 Cu and 6 Pd. Through its 6 F, Cu shares edges with 3 Pd, and corners with 6 Sr. Through its 6 F, Pd shares edges with 3 Cu, and corners with 6 Sr.", "The formation energy is relative to fcc Sr (ferromagnetic in r²SCAN, unlike the real metal; the moments lower that metal by about 8 meV per Sr atom), Cu's fitted energy, fcc Pd (ferromagnetic in r²SCAN, unlike the real metal; the moments lower that metal by about 10 meV per Pd atom) and F₂'s fitted energy.", "The PdF₂ in the mixture lies 2 meV per atom below its usual form, which is in space group P4_2/mnm (COD 2310524).", "The magnetic order is undecided, since the lowest states are too close to rank with confidence.", "The gap depends on the order: in r²SCAN+U and on the same k-points, another state, with opposed spins and no net moment, has a gap that is 0.09 eV wider.", "Occupations of the d shells' natural orbitals, out of 1 for each spin, with U = 3 eV on Cu: Cu, majority 1.00 × 3, 0.99 × 2 and minority 1.00 × 3, 0.99, 0.18.", "The electrons with a U may settle in several states, and this is the lowest that a search found in this cell. The orbitals with a U have less symmetry than the starting structure, and the atoms were free to follow.", "The band gap runs from the top of the valence bands at the zone-boundary point k = (0, 0, 0.5) in the majority spin to the bottom of the conduction bands at a point near k = (0.61, 0, 0.34) in the other. The least direct gap within one spin lies at a point near k = (0.61, 0, 0.34). Here k is in the reciprocal axes of the conventional cell.", "The crystal has moments on Pd, which has no U, and in our tests on such compounds the gap in r²SCAN+U was typically a third of HSE06's."]}, "run_times": {"relaxation_and_ground_state": ["The learned potential PET-MAD, first guess at the structure, which DFT may not use (9 atoms): 13 s on 4 vCPUs (Intel Xeon).", "r²SCAN+U single point (9 atoms, 80 k-points, spin-polarised): 28 s on 4 vCPUs (AMD EPYC).", "r²SCAN+U search for the lowest filling of the orbitals, 3 runs (9 atoms, 3×3×3 k-mesh, spin-polarised, light settings): 21 s to 1.9 min each on 4 vCPUs (AMD EPYC), summing to 3.0 min.", "r²SCAN+U single point, 23 runs: from 8 s (9 atoms, 36 k-points, spin-polarised, light settings) to 31 s (9 atoms, 80 k-points, spin-polarised) on 4 vCPUs (AMD EPYC), summing to 8.4 min.", "r²SCAN+U single point, 5 runs (spin-polarised, light settings): from 10 s (18 atoms, 40 k-points) to 25 s (36 atoms, 24 k-points) on 16 vCPUs (AMD EPYC), summing to 76 s.", "r²SCAN+U relaxation, 7 runs (spin-polarised): from 19 s (9 atoms, 128 k-points, 5 steps) to 38 s (9 atoms, 288 k-points, 6 steps) on 16 vCPUs (AMD EPYC), summing to 2.8 min.", "r²SCAN+U single point with band energies, 2 runs (9 atoms, 288 k-points, spin-polarised): 17 s (bands at 52 k-points) and 24 s (bands at 151 k-points) on 16 vCPUs (AMD EPYC).", "Together these used 2.1 vCPU-hours."]}}